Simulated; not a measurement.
{"material": "amorphous Mg₀.₉Be₀.₁O₁ on GaN", "family": "amorphous insulators on GaN and silicon carbide", "design": {"channel": "GaN", "host": "Mg", "guest": "Be", "share": 0.1, "nitrogen": 0}, "what": "one cell of amorphous Mg₀.₉Be₀.₁O₁", "formula": "Be7Mg60O67", "method": "Quenched from the melt with the learned potential PET-MAD, which also gave the vibrations, and relaxed with its cell in r²SCAN (our DFT code). The gap with vibrations is from one snapshot, so its difference from the gap at rest is noisy. A gap is at Γ. It passes over one filled level for every 20 anions, and up to as many empty ones that are spread over fewer than ten atoms. The optical permittivity is from r²SCAN in VASP.", "check_against_measurements": {"summary": "Barriers for holes were compared with 18 photoemission values from three groups, mostly of simple oxides on GaN. A change of insulator within one group's values was 0.63 eV off, against 1.03 eV for predicting no change, but among the metal oxides alone it was hardly better than predicting no change. Barriers for electrons failed the same check (1.6 eV off, no better than no change), and oxynitrides, the interface's own dipole and the other properties are unchecked.", "properties": {"barrier for holes": {"bar": "missed, with an error in a change of 0.63 eV, where 0.5 was allowed and predicting no change gives 1.03", "least_change_taken_as_resolved": "0.65 eV"}}, "failed": {"barrier for electrons": "an error in a change of 1.63 eV, against a bar of 0.50 and 1.60 for predicting no change"}}, "known_limit": "Against 12 measured cases on GaN and SiC, ten of this method's conduction edges were within about 0.8 eV, as often high as low. MgO's was about 3 eV too low, and that of an oxide of Al and Ti 1.5 eV too high. So a change in the barrier for electrons between insulators was no better than predicting none.", "caveats": ["By our own rule, a cell is partly crystallised if its cations' strongest Bragg peak is over half a perfect crystal's. Glassy ones have 0.15 to 0.4 of it, and some lie between.", "The hybrid's gaps of these glasses can miss those of real films by about 2 eV either way. Silica's is 9.9 eV against a measured 8.9 (Afanas'ev and Stesmans, 2000), and MgO's barriers on GaN are 2.3 eV for holes and 0.1 for electrons, against a measured 1.2 and 2.8 (Supardan and colleagues, 2019)."], "quench_ps": 14.7, "partly_crystallised": false, "density_g_cm3": 2.85, "optical_permittivity_zz": 2.851, "gap_ev": {"r2scan": 3.386, "hse06": 4.348, "dielectric_dependent_pbe0": 6.024, "dielectric_dependent_pbe0_with_vibrations": 5.749}, "cations": {"Be": {"anions_around": 3.857, "median_bond_angstrom": 1.631}, "Mg": {"anions_around": 4.55, "median_bond_angstrom": 2.023}}, "largest_force_left_ev_angstrom": 0.027, "structure_from_learned_potential": {"lattice_angstrom": [[11.494, 0.0, 0.0], [0.0, 11.494, 0.0], [0.0, 0.0, 11.494]], "sites_fractional": [["O", 0.6427, 0.9957, 0.5558], ["O", 0.9882, 0.757, 0.2443], ["O", 0.3571, 0.9589, 0.8999], ["Mg", 0.6544, 0.7392, 0.7692], ["O", 0.5583, 0.0446, 0.3035], ["Mg", 0.4259, 0.5588, 0.8585], ["Mg", 0.4549, 0.5628, 0.6057], ["Mg", 0.3913, 0.2967, 0.6164], ["Mg", 0.1842, 0.9606, 0.9002], ["Mg", 0.275, 0.224, 0.8976], ["O", 0.5405, 0.6151, 0.7403], ["Mg", 0.7662, 0.5239, 0.2533], ["Mg", 0.9903, 0.9855, 0.4525], ["O", 0.6826, 0.793, 0.9374], ["Mg", 0.7711, 0.1903, 0.9164], ["Mg", 0.3841, 0.818, 0.8049], ["O", 0.2198, 0.8206, 0.7395], ["Be", 0.779, 0.6923, 0.9537], ["O", 0.1588, 0.6248, 0.3612], ["Mg", 0.9495, 0.1014, 0.2504], ["Be", 0.558, 0.1319, 0.9801], ["O", 0.3059, 0.629, 0.5626], ["O", 0.6641, 0.3651, 0.8336], ["O", 0.772, 0.4074, 0.1081], ["O", 0.5151, 0.7662, 0.1724], ["Mg", 0.4717, 0.1865, 0.3268], ["O", 0.1181, 0.0449, 0.5812], ["O", 0.7958, 0.0146, 0.8959], ["Mg", 0.4348, 0.3541, 0.0869], ["O", 0.0067, 0.6898, 0.7507], ["O", 0.3628, 0.1901, 0.7473], ["O", 0.0224, 0.9768, 0.8333], ["Mg", 0.0402, 0.1384, 0.0369], ["Mg", 0.2629, 0.1115, 0.6275], ["Mg", 0.6772, 0.5067, 0.7402], ["O", 0.8299, 0.9307, 0.4112], ["O", 0.7704, 0.1601, 0.2756], ["O", 0.7193, 0.6727, 0.3253], ["Mg", 0.8458, 0.9159, 0.0233], ["Mg", 0.7313, 0.0988, 0.661], ["Mg", 0.6377, 0.9514, 0.8858], ["Mg", 0.067, 0.2129, 0.5244], ["Mg", 0.6624, 0.0451, 0.1599], ["O", 0.1997, 0.1082, 0.9926], ["O", 0.3694, 0.9838, 0.6165], ["Be", 0.891, 0.0349, 0.7976], ["Mg", 0.4708, 0.8988, 0.2863], ["O", 0.9038, 0.5812, 0.4772], ["O", 0.0395, 0.8247, 0.532], ["O", 0.7415, 0.4635, 0.5908], ["O", 0.7549, 0.7302, 0.6174], ["O", 0.2416, 0.5699, 0.8483], ["Mg", 0.7176, 0.6153, 0.4952], ["O", 0.4979, 0.4923, 0.0048], ["Mg", 0.2384, 0.5285, 0.2311], ["O", 0.1747, 0.602, 0.0925], ["Be", 0.8547, 0.5213, 0.0789], ["Mg", 0.3328, 0.7083, 0.4111], ["Mg", 0.4485, 0.0365, 0.7657], ["Mg", 0.6709, 0.4741, 0.976], ["O", 0.0442, 0.2383, 0.1845], ["O", 0.2666, 0.3845, 0.1105], ["Mg", 0.4442, 0.4375, 0.3485], ["O", 0.3457, 0.9549, 0.1751], ["O", 0.1543, 0.335, 0.8623], ["O", 0.522, 0.3272, 0.2339], ["Mg", 0.5491, 0.6712, 0.3298], ["O", 0.8635, 0.9759, 0.6708], ["O", 0.2354, 0.2621, 0.5474], ["Mg", 0.2019, 0.5131, 0.4825], ["Mg", 0.8397, 0.2513, 0.4117], ["Mg", 0.3584, 0.0646, 0.0439], ["O", 0.7614, 0.5984, 0.8525], ["O", 0.904, 0.7497, 0.9841], ["Mg", 0.1603, 0.4621, 0.9885], ["Mg", 0.5164, 0.2794, 0.8277], ["O", 0.1242, 0.4935, 0.6289], ["Mg", 0.2335, 0.8861, 0.5739], ["O", 0.9228, 0.2432, 0.9799], ["Mg", 0.4425, 0.6254, 0.1025], ["O", 0.296, 0.1735, 0.3284], ["Mg", 0.9299, 0.7008, 0.5985], ["Mg", 0.815, 0.3207, 0.6652], ["Mg", 0.7002, 0.0524, 0.4035], ["Mg", 0.6679, 0.7634, 0.1078], ["Mg", 0.01, 0.6557, 0.097], ["O", 0.9304, 0.5265, 0.2], ["O", 0.5394, 0.8749, 0.75], ["O", 0.4046, 0.4252, 0.7207], ["O", 0.5416, 0.0019, 0.0299], ["Mg", 0.0137, 0.8072, 0.8741], ["O", 0.9683, 0.5001, 0.9922], ["O", 0.4886, 0.7943, 0.4272], ["O", 0.7243, 0.2261, 0.542], ["O", 0.0828, 0.9667, 0.3033], ["Be", 0.2938, 0.278, 0.423], ["Mg", 0.0658, 0.8907, 0.1496], ["O", 0.1321, 0.8281, 0.9995], ["Mg", 0.2467, 0.0047, 0.309], ["Mg", 0.2003, 0.2779, 0.2249], ["Mg", 0.5087, 0.8987, 0.5669], ["Mg", 0.4362, 0.8637, 0.0458], ["Mg", 0.6863, 0.2831, 0.1858], ["O", 0.5494, 0.5321, 0.4592], ["Mg", 0.9272, 0.5636, 0.8376], ["O", 0.2631, 0.8612, 0.4075], ["Mg", 0.0283, 0.9322, 0.6716], ["O", 0.8639, 0.1844, 0.7585], ["O", 0.4341, 0.2168, 0.9802], ["O", 0.9504, 0.3553, 0.5332], ["O", 0.4585, 0.2984, 0.4634], ["O", 0.7482, 0.6146, 0.0745], ["O", 0.9603, 0.0091, 0.1037], ["O", 0.9342, 0.4248, 0.7425], ["O", 0.5897, 0.1195, 0.8295], ["O", 0.66, 0.1859, 0.0504], ["Mg", 0.9405, 0.3495, 0.1092], ["Be", 0.0049, 0.4359, 0.6308], ["Be", 0.8513, 0.4544, 0.4887], ["O", 0.9677, 0.1472, 0.4139], ["Mg", 0.6351, 0.3687, 0.4862], ["Mg", 0.2299, 0.4319, 0.7473], ["O", 0.7725, 0.4064, 0.3772], ["Mg", 0.9857, 0.2972, 0.8393], ["Mg", 0.7707, 0.8873, 0.5633], ["Mg", 0.1739, 0.6577, 0.7012], ["O", 0.3996, 0.5873, 0.2697], ["O", 0.7478, 0.8968, 0.1628], ["O", 0.3976, 0.7186, 0.9563], ["O", 0.2613, 0.399, 0.3611], ["Mg", 0.2303, 0.697, 0.9672], ["Mg", 0.9907, 0.6043, 0.3336], ["Mg", 0.1076, 0.8002, 0.3705], ["Mg", 0.8257, 0.8157, 0.29]]}, "structure_after_r2scan": {"lattice_angstrom": [[11.38, 0.047, 0.122], [0.047, 11.655, -0.076], [0.122, -0.076, 11.396]], "sites_fractional": [["O", 0.6469, 0.9986, 0.5604], ["O", 0.9888, 0.7564, 0.2421], ["O", 0.3585, 0.9591, 0.8963], ["Mg", 0.654, 0.7395, 0.7703], ["O", 0.5485, 0.037, 0.3081], ["Mg", 0.4227, 0.5598, 0.8561], ["Mg", 0.452, 0.5649, 0.6026], ["Mg", 0.3899, 0.2992, 0.6171], ["Mg", 0.1856, 0.9634, 0.9018], ["Mg", 0.2774, 0.2277, 0.8967], ["O", 0.5353, 0.6213, 0.7374], ["Mg", 0.7661, 0.5194, 0.2559], ["Mg", 0.9853, 0.983, 0.4627], ["O", 0.6802, 0.7933, 0.9405], ["Mg", 0.783, 0.1782, 0.9232], ["Mg", 0.3856, 0.818, 0.8024], ["O", 0.223, 0.8226, 0.7286], ["Be", 0.7774, 0.6923, 0.9534], ["O", 0.1605, 0.627, 0.3589], ["Mg", 0.9464, 0.0966, 0.2589], ["Be", 0.5619, 0.132, 0.9789], ["O", 0.3022, 0.6268, 0.5591], ["O", 0.6644, 0.3696, 0.8256], ["O", 0.7702, 0.407, 0.1089], ["O", 0.5101, 0.7671, 0.1752], ["Mg", 0.4698, 0.1851, 0.326], ["O", 0.1272, 0.0388, 0.5775], ["O", 0.8008, 0.0075, 0.8919], ["Mg", 0.4333, 0.356, 0.0854], ["O", 0.0069, 0.6925, 0.7492], ["O", 0.3705, 0.1908, 0.7454], ["O", 0.0267, 0.9737, 0.8317], ["Mg", 0.0417, 0.1406, 0.0439], ["Mg", 0.2683, 0.1117, 0.6256], ["Mg", 0.6701, 0.513, 0.739], ["O", 0.8289, 0.9264, 0.4104], ["O", 0.763, 0.1569, 0.2828], ["O", 0.7207, 0.6708, 0.3236], ["Mg", 0.846, 0.9158, 0.0252], ["Mg", 0.7344, 0.1034, 0.6636], ["Mg", 0.6395, 0.9497, 0.8852], ["Mg", 0.0644, 0.2103, 0.5274], ["Mg", 0.6549, 0.0414, 0.1623], ["O", 0.201, 0.1123, 0.99], ["O", 0.3772, 0.986, 0.6114], ["Be", 0.8989, 0.0308, 0.7925], ["Mg", 0.4523, 0.8939, 0.2956], ["O", 0.9034, 0.5795, 0.4758], ["O", 0.0414, 0.82, 0.5281], ["O", 0.7407, 0.4691, 0.5918], ["O", 0.7558, 0.7343, 0.6174], ["O", 0.2389, 0.5741, 0.8457], ["Mg", 0.7195, 0.6175, 0.4959], ["O", 0.496, 0.4933, 0.0022], ["Mg", 0.239, 0.5279, 0.228], ["O", 0.1747, 0.6036, 0.0923], ["Be", 0.8555, 0.5198, 0.0774], ["Mg", 0.3299, 0.7023, 0.4074], ["Mg", 0.4545, 0.036, 0.7622], ["Mg", 0.6718, 0.4745, 0.9749], ["O", 0.041, 0.2365, 0.1949], ["O", 0.2619, 0.3854, 0.1098], ["Mg", 0.4437, 0.4358, 0.3469], ["O", 0.3394, 0.9572, 0.1709], ["O", 0.157, 0.3381, 0.8603], ["O", 0.5196, 0.3234, 0.2305], ["Mg", 0.5495, 0.6688, 0.3309], ["O", 0.8774, 0.9798, 0.6615], ["O", 0.2328, 0.2612, 0.5511], ["Mg", 0.1964, 0.5144, 0.48], ["Mg", 0.8336, 0.2487, 0.4218], ["Mg", 0.3602, 0.0662, 0.0414], ["O", 0.7595, 0.6012, 0.8488], ["O", 0.9029, 0.7504, 0.9852], ["Mg", 0.1576, 0.4655, 0.9869], ["Mg", 0.5231, 0.2744, 0.8252], ["O", 0.1193, 0.496, 0.6284], ["Mg", 0.2456, 0.8899, 0.5647], ["O", 0.9277, 0.2455, 0.9853], ["Mg", 0.4429, 0.6281, 0.1002], ["O", 0.2927, 0.1758, 0.3288], ["Mg", 0.9316, 0.7, 0.5963], ["Mg", 0.8021, 0.3264, 0.682], ["Mg", 0.696, 0.042, 0.4008], ["Mg", 0.6672, 0.7626, 0.1123], ["Mg", 0.0075, 0.6555, 0.0955], ["O", 0.9318, 0.5237, 0.2002], ["O", 0.5434, 0.8751, 0.7496], ["O", 0.4028, 0.43, 0.7169], ["O", 0.5403, 0.0045, 0.0289], ["Mg", 0.0146, 0.8076, 0.8748], ["O", 0.969, 0.5037, 0.9886], ["O", 0.4887, 0.7876, 0.4346], ["O", 0.7161, 0.236, 0.5569], ["O", 0.079, 0.9655, 0.3056], ["Be", 0.2936, 0.2804, 0.4252], ["Mg", 0.0649, 0.8914, 0.1492], ["O", 0.1335, 0.8298, 0.9976], ["Mg", 0.2409, 0.0112, 0.3065], ["Mg", 0.1983, 0.2819, 0.2289], ["Mg", 0.5168, 0.896, 0.5676], ["Mg", 0.4357, 0.8654, 0.0462], ["Mg", 0.6874, 0.2803, 0.1871], ["O", 0.5491, 0.5301, 0.4565], ["Mg", 0.9279, 0.5651, 0.8336], ["O", 0.272, 0.8612, 0.394], ["Mg", 0.0438, 0.9223, 0.6713], ["O", 0.8675, 0.1845, 0.762], ["O", 0.4378, 0.2183, 0.9792], ["O", 0.9504, 0.356, 0.5311], ["O", 0.4532, 0.3001, 0.4607], ["O", 0.7477, 0.613, 0.073], ["O", 0.96, 0.0107, 0.1048], ["O", 0.9329, 0.4227, 0.7452], ["O", 0.5966, 0.1177, 0.8288], ["O", 0.6649, 0.1807, 0.052], ["Mg", 0.9401, 0.3493, 0.119], ["Be", 0.0023, 0.4334, 0.6302], ["Be", 0.8516, 0.4529, 0.4896], ["O", 0.9592, 0.1411, 0.425], ["Mg", 0.6337, 0.3733, 0.4895], ["Mg", 0.2265, 0.4371, 0.7444], ["O", 0.7724, 0.4023, 0.3773], ["Mg", 0.9877, 0.2987, 0.8411], ["Mg", 0.7746, 0.8894, 0.567], ["Mg", 0.1754, 0.6608, 0.6955], ["O", 0.4016, 0.5836, 0.2672], ["O", 0.7456, 0.8962, 0.1659], ["O", 0.3979, 0.7201, 0.9554], ["O", 0.2587, 0.3992, 0.3615], ["Mg", 0.2303, 0.6976, 0.9682], ["Mg", 0.9913, 0.6069, 0.3319], ["Mg", 0.1097, 0.8023, 0.3663], ["Mg", 0.8252, 0.813, 0.2898]]}, "run_times": ["r²SCAN and HSE06 on the channel's crystal in our DFT code (4 atoms): 11 s on 16 vCPUs (Intel Xeon).", "melt, quench and vibrations of the glass with PET-MAD, 6 runs (134 atoms): 1,960 to 3,167 s each on 4 vCPUs (AMD EPYC).", "r²SCAN relaxation of the glass in our DFT code, 6 runs (134 atoms): 152 to 632 s each on 16 vCPUs (AMD EPYC, Intel Xeon).", "levels of the glass in our DFT code, once with HSE06 and twice with dielectric-dependent PBE0, 6 runs (134 atoms): 310 to 673 s each on 16 vCPUs (AMD EPYC, Intel Xeon).", "melt and quench of the insulator on the channel with PET-MAD, 10 runs (317 atoms): 960 to 3,213 s each on 16 vCPUs (AMD EPYC, Intel Xeon).", "r²SCAN relaxation of the stack in our DFT code, 10 runs (407 atoms): 341 to 973 s each on 16 vCPUs (AMD EPYC, Intel Xeon)."]}